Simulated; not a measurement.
{"formula": "Sr2Pd2Ga", "space_group": "Immm", "property": "plasma frequency and Fermi velocity", "method": {"name": "r²SCAN", "program": "The DFT code and BoltzTraP2 26.3.1", "known_error": "In our tests on 28 metals, its plasma frequencies missed the measured ones by 13% in the median and were mostly too high, most of all in the magnets Fe and FeSn, at 1.7 and 2.6 times the measured."}, "notes": ["BoltzTraP2 interpolated the bands from 2084 irreducible k-points. The sums over the Fermi surface are at 300 K, without spin–orbit coupling. The plasma frequency is Drude's, unscreened. All electrons are taken to have one mean free path λ, which isn't calculated. Correlations that make electrons heavier are left out."], "caution": "The crystal's structure or ground state is in some doubt; see the notes after the results.", "values": {"plasma_frequency_eV": 3.84, "rms_fermi_velocity_1e5_m_per_s": 5.65, "resistivity_times_mean_free_path_1e-16_ohm_m2": 21.9, "lowest_plasma_frequency_eV": 1.73, "highest_plasma_frequency_eV": 5.58, "resistivity_times_mean_free_path_along_best_axis_1e-16_ohm_m2": 11.4, "resistivity_times_mean_free_path_along_worst_axis_1e-16_ohm_m2": 66.7}, "structure": {"cell": {"a": 4.318, "b": 5.862, "c": 9.593}, "sites": [["Sr", "4i", 0, 0, 0.3071], ["Pd", "4g", 0, 0.241, 0], ["Ga", "2b", 0, 0.5, 0.5]], "relaxed_in": "r²SCAN", "starting_structure": "a calculated one from the Alexandria database"}, "ground_state": {"method": "r²SCAN", "program": "dft", "energy_above_hull_meV_per_atom": 20, "magnetic_order": "none"}, "notes_on_the_results": {"notes": ["The plasma frequency is 5.58 eV along a, 3.18 along b and 1.73 along c, with a root mean square of 3.84. On their own k-mesh, these sums have 0.43 states per eV and atom at the Fermi level.", "The resistivity times λ is 11.4 × 10⁻¹⁶ Ω m² along a, 29.1 along b and 66.7 along c, with a harmonic mean of 21.9.", "The remaining notes are on the crystal's structure and ground state.", "The crystal lies 20 meV per atom above another structure of this formula, one built by analogy with a form of Sr₂Pd₂In, in space group C2/c."]}, "run_times": {"this_property": ["r²SCAN single point with band energies, 2 runs (5 atoms, 432 k-points): 23 s (bands at 112 k-points) and 37 s (bands at 298 k-points) on 4 vCPUs (Intel Xeon).", "r²SCAN single point with band energies, 5 runs (5 atoms, 432 k-points): from 14 s (bands at 320 k-points) to 27 s (bands at 2,084 k-points) on 16 vCPUs (Intel Xeon), summing to 91 s.", "BoltzTraP2, band interpolation and Boltzmann transport, 4 runs (5 atoms, 4 bands): from 6 s (112 irreducible k-points) to 23 s (2,084 irreducible k-points) on 4 vCPUs (Intel Xeon), summing to 47 s.", "Together these used 31 vCPU-minutes."]}}